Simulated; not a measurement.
{"pair": "Ge–Hf", "atomic_numbers": [32, 72], "series": ["Short-range repulsion between Ge and another atom", "Short-range repulsion between Hf and another atom"], "about": "The energy of two neutral atoms as they're pushed together, over that of the separate atoms in the same method. It sets how an ion scatters and slows in plasma etching, sputtering and implantation. Each value is that of the lowest electronic state found with the nuclei at rest. A real collision can be too fast to stay in that state, and can eject electrons, and in a solid the neighbours change the last few eV.", "method": "All-electron calculations in PySCF, spin-unrestricted, with scalar relativity (spin-free X2C), Gaussian nuclei, density fitting and no spin–orbit coupling. The basis is Dyall's uncontracted all-electron triple-zeta one, to which we added even-tempered diffuse functions, and d and f functions in its gaps. It has no counterpoise correction. Of the functionals, r²SCAN is the main one, and only ωB97M-V has a term for dispersion.", "search": "At each distance r²SCAN searched the spins and the numbers of filled σ, π, δ and φ orbitals, in the like double-zeta basis, with real orbitals and the symmetry C2v. It moved one electron at a time, tried the neighbouring distances' configurations and orbitals, and tried opposite spins on the two atoms. The other methods ranked up to twelve of its configurations within 2 eV of its lowest, in that basis. Its own lowest few and each of theirs were then run in the triple-zeta basis, where each method gives its lowest. They all start from r²SCAN's orbitals, so they can miss a state that it puts higher or lacks, as where Hartree–Fock would part the two spins further, or slide into another of the same symmetry. No solution's stability was tested, so one may be a saddle point, and too high. For each free atom, up to eight within 2 eV were run in every method. A d-block atom was also run from every high-spin filling of its s and d orbitals, and of their hybrids. Under about 100 eV, Hartree–Fock then made a like search of its own for the pair, and gives the lower of its two results. MP2 and CCSD(T) weren't run on that search's states.", "correlated_methods": "CCSD(T) is unrestricted MP2 in the triple-zeta basis, plus the difference between CCSD(T) and MP2 in the double-zeta one, without its highest empty orbitals. For the pair it's the lowest over the configurations that are lowest in r²SCAN, ωB97M-V or MP2. A run with an amplitude over 0.6 has broken down, and isn't counted, for the pair or for an atom. CCSD(T) also needs the same Hartree–Fock determinant in both bases. So under 100 eV it isn't given where a jump in the difference between their MP2 correlation energies suggests otherwise, as at about 0.2% of points. MP2 and CCSD(T) correlate the outer 38 of the 104 electrons, and are given only at distances where a gap still lies between those and the rest. In MP2 tests of four heavy pairs that freeze shallow shells, that raised the repulsion by up to 4% at 20 to 110 eV, and by up to 16% at a few eV.", "formulas": "ZBL, Kr–C and Molière aren't calculations of this pair. They're the general screened Coulomb formulas that simulators of sputtering and implantation use, with the last two on Firsov's screening length, as in SDTrimSP's manual (Mutzke et al., report IPP 2019-02).", "numerical_checks": "A sample of 89 pairs was searched again, about twice as widely. Atoms with open d shells are the hardest to search, and there is one such atom in 39 of those pairs, and two in 14. Of the sample's 1845 distances, the second search was over 0.05 eV lower at 5 (at worst by 0.08 eV, for Mg–La at 2.2 Å, or 4% of its energy of 2.11 eV), and the first at 4 (at worst by 0.12 eV, for Br–Zr at 2 Å, or 7.1% of its energy of -1.67 eV). At 24 test geometries of 12 pairs, a much finer grid, exact integrals on the same density, and dropping fewer nearly dependent functions each moved r²SCAN's repulsion by at most 0.004 eV, and at most 0.7%.", "lab_check": "This sort of pair hasn't been checked against measurements, which we have only for pairs of noble gases. Pairs of noble gases missed our check against 26 curves of 14 pairs, which were fitted to the scattering of fast beams between 1954 and 1974, and mostly come from one review (Leonas, Sov. Phys. Usp. 15, 266 (1973)). At the middles of those curves, from 0.4 to 78 eV, r²SCAN's closest approach is off by a mean 5.4% (the mark was 5%, the signed mean is +3.7% and the worst 13%), CCSD(T)'s by 5.4% and the ZBL formula's by 9.7%. In its changes between pairs, of a mean 0.61 Å, r²SCAN is off by 21% (the mark was a third), with the right sign in 219 of the 222 over 0.1 Å.", "doubts": ["All the methods lack spin–orbit coupling, which is strong in Hf. In rough tests of six pairs with W, Pt, Pb or Bi (smeared r²SCAN without spin, in the double-zeta basis), it raised the repulsion by 8 to 48% at 2 to 5 eV, and moved it by up to 5% near 35 eV, and by at most 0.6% over 200 eV. So the last few eV are probably too low, and the free atom's spin needn't be the real one's.", "Some of these results are doubtful; see the notes after them."], "free_atoms_in_r²SCAN": {"Ge": {"spin": 2, "highest_filled_level_eV": -4.69}, "Hf": {"spin": 2, "highest_filled_level_eV": -3.78}}, "energies_eV": [{"distance_Å": 0.35, "r²SCAN": 8033.3, "LDA": 8016.9, "PBE0": 8028.5, "ωB97M-V": 8033.2, "Hartree–Fock": 8030.5, "ZBL": 8910.5, "Kr–C": 8160.9, "Molière": 9221.5}, {"distance_Å": 0.4, "r²SCAN": 5420.7, "LDA": 5408.1, "PBE0": 5417.6, "ωB97M-V": 5421.4, "Hartree–Fock": 5419.5, "ZBL": 6149.2, "Kr–C": 5589.6, "Molière": 6605.1}, {"distance_Å": 0.45, "r²SCAN": 3794.3, "LDA": 3784.3, "PBE0": 3792.3, "ωB97M-V": 3795.6, "Hartree–Fock": 3794.5, "ZBL": 4363.2, "Kr–C": 3931.0, "Molière": 4832.6}, {"distance_Å": 0.5, "r²SCAN": 2726.6, "LDA": 2718.4, "PBE0": 2725.4, "ωB97M-V": 2728.3, "Hartree–Fock": 2728.0, "ZBL": 3166.6, "Kr–C": 2825.9, "Molière": 3591.3}, {"distance_Å": 0.6, "r²SCAN": 1454.8, "LDA": 1448.5, "PBE0": 1454.8, "ωB97M-V": 1457.0, "Hartree–Fock": 1459.1, "ZBL": 1757.8, "Kr–C": 1538.8, "Molière": 2050.1}, {"distance_Å": 0.7, "r²SCAN": 795.4, "LDA": 791.1, "PBE0": 795.8, "ωB97M-V": 797.3, "Hartree–Fock": 798.3, "ZBL": 1028.5, "Kr–C": 883.6, "Molière": 1206.8}, {"distance_Å": 0.8, "r²SCAN": 459.7, "LDA": 456.3, "PBE0": 460.2, "ωB97M-V": 461.4, "Hartree–Fock": 462.8, "ZBL": 625.8, "Kr–C": 527.3, "Molière": 725.9}, {"distance_Å": 0.9, "r²SCAN": 279.0, "LDA": 276.1, "PBE0": 279.6, "ωB97M-V": 280.6, "Hartree–Fock": 282.8, "ZBL": 392.8, "Kr–C": 323.6, "Molière": 443.6}, {"distance_Å": 1.0, "r²SCAN": 174.3, "LDA": 171.6, "PBE0": 174.9, "ωB97M-V": 175.8, "Hartree–Fock": 178.6, "MP2": 173.5, "CCSD(T)": 175.2, "ZBL": 253.0, "Kr–C": 202.7, "Molière": 274.5}, {"distance_Å": 1.1, "r²SCAN": 110.1, "LDA": 107.9, "PBE0": 111.0, "ωB97M-V": 111.7, "Hartree–Fock": 114.6, "MP2": 109.7, "CCSD(T)": 111.2, "ZBL": 166.6, "Kr–C": 129.0, "Molière": 171.6}, {"distance_Å": 1.2, "r²SCAN": 69.82, "LDA": 67.87, "PBE0": 70.61, "ωB97M-V": 71.26, "Hartree–Fock": 74.21, "MP2": 69.53, "CCSD(T)": 70.9, "ZBL": 112.0, "Kr–C": 83.02, "Molière": 108.2}, {"distance_Å": 1.3, "r²SCAN": 44.41, "LDA": 42.6, "PBE0": 45.16, "ωB97M-V": 45.64, "Hartree–Fock": 48.59, "MP2": 44.09, "CCSD(T)": 45.37, "ZBL": 76.67, "Kr–C": 53.94, "Molière": 68.67}, {"distance_Å": 1.4, "r²SCAN": 28.21, "LDA": 26.33, "PBE0": 28.78, "ωB97M-V": 29.05, "Hartree–Fock": 32.21, "MP2": 27.75, "CCSD(T)": 28.82, "ZBL": 53.37, "Kr–C": 35.31, "Molière": 43.85}, {"distance_Å": 1.5, "r²SCAN": 17.64, "LDA": 15.78, "PBE0": 18.08, "ωB97M-V": 18.27, "Hartree–Fock": 21.59, "MP2": 17.14, "CCSD(T)": 18.05, "ZBL": 37.72, "Kr–C": 23.25, "Molière": 28.14}, {"distance_Å": 1.6, "r²SCAN": 10.67, "LDA": 8.875, "PBE0": 11.0, "ωB97M-V": 11.17, "Hartree–Fock": 14.21, "MP2": 10.26, "CCSD(T)": 10.99, "ZBL": 27.02, "Kr–C": 15.39, "Molière": 18.14}, {"distance_Å": 1.8, "r²SCAN": 2.616, "LDA": 1.127, "PBE0": 2.893, "ωB97M-V": 3.176, "Hartree–Fock": 5.816, "MP2": 2.296, "CCSD(T)": 2.957, "ZBL": 14.38, "Kr–C": 6.827, "Molière": 7.626}, {"distance_Å": 2.0, "r²SCAN": -0.997, "LDA": -2.353, "PBE0": -0.781, "ωB97M-V": -0.428, "Hartree–Fock": 2.028, "MP2": -0.848, "CCSD(T)": -0.762, "ZBL": 7.955, "Kr–C": 3.068, "Molière": 3.245}, {"distance_Å": 2.2, "r²SCAN": -2.363, "LDA": -3.631, "PBE0": -2.179, "ωB97M-V": -1.762, "Hartree–Fock": -0.047, "MP2": -2.999, "CCSD(T)": -2.383, "ZBL": 4.535, "Kr–C": 1.393, "Molière": 1.395}], "closest_approach": {"about": "The turning point of a head-on collision with that energy in the centre-of-mass frame, by interpolating each method's energies.", "values": [{"energy_eV": 1, "distance_Å": {"r²SCAN": 1.869, "LDA": 1.805, "PBE0": 1.881, "ωB97M-V": 1.898, "Hartree–Fock": 2.06, "MP2": 1.867, "CCSD(T)": 1.885, "ZBL": 2.777, "Kr–C": 2.285, "Molière": 2.279}, "formulas'_errors_in_%_of_r²SCAN's_distance": {"ZBL": 48.6, "Kr–C": 22.2, "Molière": 22.0}, "of_the_methods_but_Hartree–Fock": {"spread_in_%_of_r²SCAN's_distance": 4.9, "against_ZBL": "all stop the atoms closer together"}}, {"energy_eV": 3, "distance_Å": {"r²SCAN": 1.786, "LDA": 1.735, "PBE0": 1.796, "ωB97M-V": 1.807, "Hartree–Fock": 1.942, "MP2": 1.772, "CCSD(T)": 1.798, "ZBL": 2.353, "Kr–C": 2.006, "Molière": 2.019}, "formulas'_errors_in_%_of_r²SCAN's_distance": {"ZBL": 31.8, "Kr–C": 12.3, "Molière": 13.0}, "of_the_methods_but_Hartree–Fock": {"spread_in_%_of_r²SCAN's_distance": 4.0, "against_ZBL": "all stop the atoms closer together"}}, {"energy_eV": 10, "distance_Å": {"r²SCAN": 1.612, "LDA": 1.581, "PBE0": 1.618, "ωB97M-V": 1.621, "Hartree–Fock": 1.681, "MP2": 1.605, "CCSD(T)": 1.618, "ZBL": 1.921, "Kr–C": 1.706, "Molière": 1.737}, "formulas'_errors_in_%_of_r²SCAN's_distance": {"ZBL": 19.2, "Kr–C": 5.8, "Molière": 7.8}, "of_the_methods_but_Hartree–Fock": {"spread_in_%_of_r²SCAN's_distance": 2.5, "against_ZBL": "all stop the atoms closer together"}}, {"energy_eV": 30, "distance_Å": {"r²SCAN": 1.387, "LDA": 1.373, "PBE0": 1.391, "ωB97M-V": 1.393, "Hartree–Fock": 1.418, "MP2": 1.383, "CCSD(T)": 1.391, "ZBL": 1.568, "Kr–C": 1.439, "Molière": 1.486}, "formulas'_errors_in_%_of_r²SCAN's_distance": {"ZBL": 13.1, "Kr–C": 3.8, "Molière": 7.1}, "of_the_methods_but_Hartree–Fock": {"spread_in_%_of_r²SCAN's_distance": 1.4, "against_ZBL": "all stop the atoms closer together"}}, {"energy_eV": 100, "distance_Å": {"r²SCAN": 1.121, "LDA": 1.116, "PBE0": 1.123, "ωB97M-V": 1.125, "Hartree–Fock": 1.131, "MP2": 1.12, "CCSD(T)": 1.124, "ZBL": 1.229, "Kr–C": 1.157, "Molière": 1.217}, "formulas'_errors_in_%_of_r²SCAN's_distance": {"ZBL": 9.7, "Kr–C": 3.2, "Molière": 8.6}, "of_the_methods_but_Hartree–Fock": {"spread_in_%_of_r²SCAN's_distance": 0.7, "against_ZBL": "all stop the atoms closer together"}}, {"energy_eV": 300, "distance_Å": {"r²SCAN": 0.885, "LDA": 0.883, "PBE0": 0.885, "ωB97M-V": 0.886, "Hartree–Fock": 0.888, "ZBL": 0.961, "Kr–C": 0.916, "Molière": 0.981}, "formulas'_errors_in_%_of_r²SCAN's_distance": {"ZBL": 8.5, "Kr–C": 3.5, "Molière": 10.9}, "of_the_methods_but_Hartree–Fock": {"spread_in_%_of_r²SCAN's_distance": 0.4, "against_ZBL": "all stop the atoms closer together"}}, {"energy_eV": 1000, "distance_Å": {"r²SCAN": 0.661, "LDA": 0.66, "PBE0": 0.661, "ωB97M-V": 0.662, "Hartree–Fock": 0.662, "ZBL": 0.705, "Kr–C": 0.677, "Molière": 0.737}, "formulas'_errors_in_%_of_r²SCAN's_distance": {"ZBL": 6.7, "Kr–C": 2.4, "Molière": 11.4}, "of_the_methods_but_Hartree–Fock": {"spread_in_%_of_r²SCAN's_distance": 0.2, "against_ZBL": "all stop the atoms closer together"}}, {"energy_eV": 3000, "distance_Å": {"r²SCAN": 0.4854, "LDA": 0.4849, "PBE0": 0.4853, "ωB97M-V": 0.4854, "Hartree–Fock": 0.4854, "ZBL": 0.509, "Kr–C": 0.4907, "Molière": 0.531}, "formulas'_errors_in_%_of_r²SCAN's_distance": {"ZBL": 4.8, "Kr–C": 1.1, "Molière": 9.5}, "of_the_methods_but_Hartree–Fock": {"spread_in_%_of_r²SCAN's_distance": 0.1, "against_ZBL": "all stop the atoms closer together"}}]}, "momentum_transfer_cross_section": {"about": "The classical scattering integral of 1 − cos θ over the impact area, at that energy in the centre-of-mass frame, by our own quadrature. A calculated curve counts only where it's positive, so the pair's attraction is left out. The nuclear stopping is the energy that the moving atom loses to one at rest, integrated over the impact area, and so is that area times half its loss in a head-on collision. It's for the elements' mean masses, and leaves out electronic stopping.", "values": [{"energy_eV": 100, "area_Å²": {"r²SCAN": 4.54, "LDA": 4.5, "PBE0": 4.56, "ωB97M-V": 4.57, "Hartree–Fock": 4.64, "MP2": 4.53, "CCSD(T)": 4.57, "ZBL": 5.49, "Kr–C": 4.8, "Molière": 5.24}, "formulas'_errors_in_%_of_r²SCAN's_area": {"ZBL": 20.8, "Kr–C": 5.7, "Molière": 15.4}, "nuclear_stopping": {"Ge on Hf": {"energy_in_the_laboratory_eV": 141, "eV_Å²": {"r²SCAN": 263.0, "ZBL": 317.0}}, "Hf on Ge": {"energy_in_the_laboratory_eV": 346, "eV_Å²": {"r²SCAN": 646.0, "ZBL": 780.0}}}}, {"energy_eV": 300, "area_Å²": {"r²SCAN": 2.91, "LDA": 2.89, "PBE0": 2.91, "ωB97M-V": 2.92, "Hartree–Fock": 2.93, "ZBL": 3.42, "Kr–C": 3.09, "Molière": 3.5}, "formulas'_errors_in_%_of_r²SCAN's_area": {"ZBL": 17.5, "Kr–C": 6.3, "Molière": 20.3}, "nuclear_stopping": {"Ge on Hf": {"energy_in_the_laboratory_eV": 422, "eV_Å²": {"r²SCAN": 505.0, "ZBL": 593.0}}, "Hf on Ge": {"energy_in_the_laboratory_eV": 1037, "eV_Å²": {"r²SCAN": 1240.0, "ZBL": 1460.0}}}}, {"energy_eV": 1000, "area_Å²": {"r²SCAN": 1.65, "LDA": 1.64, "PBE0": 1.65, "ωB97M-V": 1.65, "Hartree–Fock": 1.65, "ZBL": 1.9, "Kr–C": 1.75, "Molière": 2.06}, "formulas'_errors_in_%_of_r²SCAN's_area": {"ZBL": 15.5, "Kr–C": 6.2, "Molière": 24.7}, "nuclear_stopping": {"Ge on Hf": {"energy_in_the_laboratory_eV": 1407, "eV_Å²": {"r²SCAN": 954.0, "ZBL": 1100.0}}, "Hf on Ge": {"energy_in_the_laboratory_eV": 3458, "eV_Å²": {"r²SCAN": 2340.0, "ZBL": 2710.0}}}}, {"energy_eV": 3000, "area_Å²": {"r²SCAN": 0.927, "LDA": 0.926, "PBE0": 0.927, "ωB97M-V": 0.928, "Hartree–Fock": 0.927, "ZBL": 1.03, "Kr–C": 0.955, "Molière": 1.13}, "formulas'_errors_in_%_of_r²SCAN's_area": {"ZBL": 11.1, "Kr–C": 3.0, "Molière": 22.1}, "nuclear_stopping": {"Ge on Hf": {"energy_in_the_laboratory_eV": 4221, "eV_Å²": {"r²SCAN": 1610.0, "ZBL": 1790.0}}, "Hf on Ge": {"energy_in_the_laboratory_eV": 10373, "eV_Å²": {"r²SCAN": 3950.0, "ZBL": 4390.0}}}}]}, "electronic_states": {"about": "In r²SCAN. The screening is the energy as a share of the bare nuclei's repulsion. The spin is the excess of electrons with one spin over those with the other, or 2S. Where S² is well over S(S + 1), the determinant mixes several spin states, and its spin needn't be the true ground state's. Other methods' spins are given where their lowest configuration's differs. A dipole is positive if the second atom's end is. The next configuration's energy is over the lowest's, and is given only where one that was run lies within 1 eV. It has to differ in its numbers of σ, π, δ or φ electrons, or of doubly filled orbitals.", "values": [{"distance_Å": 0.35, "screening": 0.0847, "electrons": "37 σ, 43 π, 20 δ, 4 φ", "spin": 2, "S²": 2.01, "highest_filled_level_eV": -5.38, "dipole_D": -0.72, "spin_in_other_methods": {"LDA": 0}, "next_configuration_eV": 0.35, "starts_tried": 10}, {"distance_Å": 0.4, "screening": 0.0654, "electrons": "36 σ, 44 π, 20 δ, 4 φ", "spin": 0, "S²": 0.0, "highest_filled_level_eV": -6.88, "dipole_D": 1.5, "starts_tried": 6}, {"distance_Å": 0.45, "screening": 0.0515, "electrons": "36 σ, 44 π, 20 δ, 4 φ", "spin": 0, "S²": 0.0, "highest_filled_level_eV": -6.53, "dipole_D": 2.9, "starts_tried": 7}, {"distance_Å": 0.5, "screening": 0.0411, "electrons": "36 σ, 44 π, 20 δ, 4 φ", "spin": 0, "S²": 0.0, "highest_filled_level_eV": -5.77, "dipole_D": 3.26, "starts_tried": 10}, {"distance_Å": 0.6, "screening": 0.0263, "electrons": "38 σ, 42 π, 20 δ, 4 φ", "spin": 2, "S²": 2.01, "highest_filled_level_eV": -4.54, "dipole_D": 4.88, "next_configuration_eV": 0.08, "starts_tried": 21}, {"distance_Å": 0.7, "screening": 0.0168, "electrons": "38 σ, 43 π, 19 δ, 4 φ", "spin": 2, "S²": 2.01, "highest_filled_level_eV": -4.53, "dipole_D": 4.34, "next_configuration_eV": 0.19, "starts_tried": 22}, {"distance_Å": 0.8, "screening": 0.0111, "electrons": "38 σ, 44 π, 18 δ, 4 φ", "spin": 2, "S²": 2.01, "highest_filled_level_eV": -4.77, "dipole_D": 4.85, "next_configuration_eV": 0.81, "starts_tried": 22}, {"distance_Å": 0.9, "screening": 0.00757, "electrons": "38 σ, 44 π, 18 δ, 4 φ", "spin": 2, "S²": 2.01, "highest_filled_level_eV": -4.31, "dipole_D": 4.71, "next_configuration_eV": 0.74, "starts_tried": 19}, {"distance_Å": 1.0, "screening": 0.00525, "electrons": "38 σ, 44 π, 18 δ, 4 φ", "spin": 2, "S²": 2.01, "highest_filled_level_eV": -3.68, "dipole_D": 4.63, "next_configuration_eV": 0.39, "starts_tried": 20}, {"distance_Å": 1.1, "screening": 0.00365, "electrons": "39 σ, 44 π, 17 δ, 4 φ", "spin": 2, "S²": 2.01, "highest_filled_level_eV": -4.32, "dipole_D": 2.13, "next_configuration_eV": 0.3, "starts_tried": 18}, {"distance_Å": 1.2, "screening": 0.00253, "electrons": "39 σ, 44 π, 17 δ, 4 φ", "spin": 2, "S²": 2.01, "highest_filled_level_eV": -4.37, "dipole_D": 2.25, "next_configuration_eV": 0.24, "starts_tried": 49}, {"distance_Å": 1.3, "screening": 0.00174, "electrons": "39 σ, 44 π, 17 δ, 4 φ", "spin": 2, "S²": 2.01, "highest_filled_level_eV": -4.2, "dipole_D": 2.28, "spin_in_other_methods": {"LDA": 0, "ωB97M-V": 0, "MP2": 0, "CCSD(T)": 0}, "next_configuration_eV": 0.12, "starts_tried": 49}, {"distance_Å": 1.4, "screening": 0.00119, "electrons": "40 σ, 44 π, 16 δ, 4 φ", "spin": 0, "S²": 0.8, "highest_filled_level_eV": -4.41, "dipole_D": 1.74, "spin_in_other_methods": {"Hartree–Fock": 2}, "next_configuration_eV": 0.04, "starts_tried": 46}, {"distance_Å": 1.5, "screening": 0.000798, "electrons": "40 σ, 44 π, 16 δ, 4 φ", "spin": 0, "S²": 0.65, "highest_filled_level_eV": -4.45, "dipole_D": 1.28, "spin_in_other_methods": {"Hartree–Fock": 2}, "next_configuration_eV": 0.22, "starts_tried": 46}, {"distance_Å": 1.6, "screening": 0.000515, "electrons": "40 σ, 44 π, 16 δ, 4 φ", "spin": 0, "S²": 0.51, "highest_filled_level_eV": -4.53, "dipole_D": 0.76, "spin_in_other_methods": {"Hartree–Fock": 2}, "next_configuration_eV": 0.27, "starts_tried": 42}, {"distance_Å": 1.8, "screening": 0.000142, "electrons": "40 σ, 44 π, 16 δ, 4 φ", "spin": 0, "S²": 0.57, "highest_filled_level_eV": -4.75, "dipole_D": 1.71, "spin_in_other_methods": {"Hartree–Fock": 2}, "next_configuration_eV": 0.21, "starts_tried": 43}, {"distance_Å": 2.0, "screening": -6.01e-05, "electrons": "40 σ, 44 π, 16 δ, 4 φ", "spin": 0, "S²": 0.3, "highest_filled_level_eV": -4.9, "dipole_D": 2.46, "spin_in_other_methods": {"Hartree–Fock": 2}, "next_configuration_eV": 0.38, "starts_tried": 43}, {"distance_Å": 2.2, "screening": -0.000157, "electrons": "40 σ, 44 π, 16 δ, 4 φ", "spin": 0, "S²": 0.0, "highest_filled_level_eV": -4.68, "dipole_D": 2.93, "spin_in_other_methods": {"ωB97M-V": 2, "Hartree–Fock": 4}, "next_configuration_eV": 0.09, "starts_tried": 41}]}, "convergence_with_the_basis": [{"distance_Å": 0.5, "r²SCAN_eV": {"double_zeta": 2759.3, "triple_zeta": 2726.6, "quadruple_zeta": 2720.9}, "triple_over_quadruple_in_%": 0.2}, {"distance_Å": 0.9, "r²SCAN_eV": {"double_zeta": 282.6, "triple_zeta": 279.0, "quadruple_zeta": 277.7}, "triple_over_quadruple_in_%": 0.5}, {"distance_Å": 1.4, "r²SCAN_eV": {"double_zeta": 28.35, "triple_zeta": 28.21, "quadruple_zeta": 27.95}, "triple_over_quadruple_in_%": 0.9}, {"distance_Å": 1.8, "r²SCAN_eV": {"double_zeta": 2.603, "triple_zeta": 2.616, "quadruple_zeta": 2.582}, "triple_over_quadruple_in_%": 1.3}], "against_VASP": {"about": "How close VASP's PAW files can come. These are other runs than those above: r²SCAN without spin and with Fermi smearing of 0.3 eV, for the pair and its atoms, so that both codes treat spin and occupations alike. The values are free energies. VASP had its PBE-made files, a cubic box of 11 Å and the stated cutoff. Its error is against PySCF with all electrons, and includes those of its frozen cores, its overlapping spheres, its cutoff and its box, and that of PySCF's basis. The box's reached 3.5% in tests with Cs, at 3 eV. VASP's error is given as a percentage only where the all-electron repulsion is over 3 eV. A null is a run that didn't converge or finish, as VASP's may not where its spheres overlap far.", "values": [{"distance_Å": 1.0, "all_electrons_eV": 174.1, "VASP_eV": {"Ge and Hf at 400 eV": 58.72, "Ge_d and Hf_pv at 400 eV": 167.2, "Ge_sv_GW and Hf_sv_GW at 900 eV": 210.2}, "error_in_%": {"Ge and Hf at 400 eV": -66.3, "Ge_d and Hf_pv at 400 eV": -3.9, "Ge_sv_GW and Hf_sv_GW at 900 eV": 20.8}}, {"distance_Å": 1.1, "all_electrons_eV": 109.9, "VASP_eV": {"Ge and Hf at 400 eV": 44.99, "Ge_d and Hf_pv at 400 eV": 106.6, "Ge_sv_GW and Hf_sv_GW at 900 eV": 125.1}, "error_in_%": {"Ge and Hf at 400 eV": -59.1, "Ge_d and Hf_pv at 400 eV": -3.0, "Ge_sv_GW and Hf_sv_GW at 900 eV": 13.8}}, {"distance_Å": 1.2, "all_electrons_eV": 69.71, "VASP_eV": {"Ge and Hf at 400 eV": 33.98, "Ge_d and Hf_pv at 400 eV": 67.56, "Ge_sv_GW and Hf_sv_GW at 900 eV": 74.95}, "error_in_%": {"Ge and Hf at 400 eV": -51.3, "Ge_d and Hf_pv at 400 eV": -3.1, "Ge_sv_GW and Hf_sv_GW at 900 eV": 7.5}}, {"distance_Å": 1.3, "all_electrons_eV": 44.24, "VASP_eV": {"Ge and Hf at 400 eV": 25.21, "Ge_d and Hf_pv at 400 eV": 42.48, "Ge_sv_GW and Hf_sv_GW at 900 eV": 45.5}, "error_in_%": {"Ge and Hf at 400 eV": -43.0, "Ge_d and Hf_pv at 400 eV": -4.0, "Ge_sv_GW and Hf_sv_GW at 900 eV": 2.9}}, {"distance_Å": 1.4, "all_electrons_eV": 27.91, "VASP_eV": {"Ge and Hf at 400 eV": 18.25, "Ge_d and Hf_pv at 400 eV": 26.5, "Ge_sv_GW and Hf_sv_GW at 900 eV": 27.92}, "error_in_%": {"Ge and Hf at 400 eV": -34.6, "Ge_d and Hf_pv at 400 eV": -5.1, "Ge_sv_GW and Hf_sv_GW at 900 eV": 0.0}}, {"distance_Å": 1.5, "all_electrons_eV": 17.29, "VASP_eV": {"Ge and Hf at 400 eV": 12.63, "Ge_d and Hf_pv at 400 eV": 16.28, "Ge_sv_GW and Hf_sv_GW at 900 eV": 17.07}, "error_in_%": {"Ge and Hf at 400 eV": -26.9, "Ge_d and Hf_pv at 400 eV": -5.8, "Ge_sv_GW and Hf_sv_GW at 900 eV": -1.3}}, {"distance_Å": 1.6, "all_electrons_eV": 10.23, "VASP_eV": {"Ge and Hf at 400 eV": 8.043, "Ge_d and Hf_pv at 400 eV": 9.585, "Ge_sv_GW and Hf_sv_GW at 900 eV": 10.05}, "error_in_%": {"Ge and Hf at 400 eV": -21.4, "Ge_d and Hf_pv at 400 eV": -6.3, "Ge_sv_GW and Hf_sv_GW at 900 eV": -1.8}}, {"distance_Å": 1.8, "all_electrons_eV": 2.173, "VASP_eV": {"Ge and Hf at 400 eV": 1.597, "Ge_d and Hf_pv at 400 eV": 1.966, "Ge_sv_GW and Hf_sv_GW at 900 eV": 2.08}}, {"distance_Å": 2.0, "all_electrons_eV": -1.485, "VASP_eV": {"Ge and Hf at 400 eV": -1.69, "Ge_d and Hf_pv at 400 eV": -1.551, "Ge_sv_GW and Hf_sv_GW at 900 eV": -1.533}}, {"distance_Å": 2.2, "all_electrons_eV": -2.96, "VASP_eV": {"Ge and Hf at 400 eV": -3.019, "Ge_d and Hf_pv at 400 eV": -2.978, "Ge_sv_GW and Hf_sv_GW at 900 eV": -2.977}}, {"distance_Å": 2.4, "all_electrons_eV": -3.337, "VASP_eV": {"Ge and Hf at 400 eV": -3.331, "Ge_d and Hf_pv at 400 eV": -3.33, "Ge_sv_GW and Hf_sv_GW at 900 eV": -3.335}}]}, "notes_on_the_results": {"doubts": ["At 1.6, 2 Å a coupled-cluster amplitude is over 0.25, so one determinant describes the pair poorly, and MP2 and CCSD(T) are less sure there."]}, "run_times": ["a free atom's levels in PySCF, in r²SCAN and then Hartree–Fock, to choose its frozen core, 2 runs (1 atoms): 3 to 20 s each on 16 vCPUs (AMD EPYC).", "all-electron runs of a free atom in PySCF: a search of its configurations in r²SCAN, and then LDA, PBE0, ωB97M-V, Hartree–Fock, MP2 and CCSD(T), 2 runs (1 atoms): 18 to 657 s each on 16 vCPUs (AMD EPYC).", "all-electron runs of the pair at each distance in PySCF: a search of its configurations in r²SCAN, and then LDA, PBE0, ωB97M-V, Hartree–Fock, MP2 and CCSD(T) (2 atoms): 10,940 s on 32 vCPUs (AMD EPYC).", "a search of the pair's configurations, in all-electron Hartree–Fock in PySCF (2 atoms): 4,986 s on 32 vCPUs (Intel Xeon).", "all-electron runs of a free atom in PySCF, from each high-spin filling of its s and d orbitals: r²SCAN, LDA, PBE0, ωB97M-V, Hartree–Fock, MP2 and CCSD(T) (1 atoms): 282 s on 16 vCPUs (AMD EPYC).", "all-electron r²SCAN single points without spin in PySCF, of the pair and its atoms (2 atoms): 338 s on 16 vCPUs (Intel Xeon)."]}